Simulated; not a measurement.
{"series": "Responses to fields and strains: AlN with n In on cation sites, in a cell of 48 formula units, as a film at -2% strain", "what_changes": "the number n", "about": "These values are gathered from the members' own records, and the series may have further members that aren't given here. A pair of members is compared in the methods that have both. The methods disagree on it if two put it in opposite orders, each by more than any stated margin, and it's otherwise too close to tell if one is within that margin. Signs are counted likewise. A percentage is null where the mean size is within the margin. Agreement between methods doesn't show that they're right.", "quantities": [{"quantity": "the wurtzite phase's static permittivity along c", "methods_and_checks": ["DFT, for one domain at 0 K, from structures that the learned potential PET-MAD proposed. Each functional has its own relaxations. Against measurements, the static permittivity of stress-free cells in r²SCAN+rVV10 had errors of −35 to +15% (9 values) in AlN and its alloys."], "members": [{"member": "n = 0 (Al48N48)", "r²SCAN+rVV10": 8.81, "r²SCAN": 8.84, "PBEsol": 9.41, "LDA": 9.16}, {"member": "n = 4 (Al44In4N48)", "r²SCAN+rVV10": 9.12, "r²SCAN": 9.16, "PBEsol": 9.72, "LDA": 9.45}, {"member": "n = 8 (Al40In8N48)", "r²SCAN+rVV10": 9.42, "r²SCAN": 9.47, "PBEsol": 10.03, "LDA": 9.73}, {"member": "n = 16 (Al32In16N48)", "r²SCAN+rVV10": 10.05, "r²SCAN": 10.12, "PBEsol": 10.72, "LDA": 10.36}], "agreement": {"margin": 0.05, "all methods": {"on_each_member's_sign": {"agree": 4, "disagree": 0}, "on_each_pair's_order": {"agree": 6, "disagree": 0}}, "r²SCAN against r²SCAN+rVV10": {"on_each_member's_sign": {"agree": 4, "disagree": 0}, "on_each_pair's_order": {"agree": 6, "disagree": 0}, "mean_difference": 0.0475, "mean_absolute_difference_as_percent_of_the_mean_size": 0.5, "mean_absolute_difference_in_changes_between_members_as_percent_of_their_mean_size": 3.2}, "PBEsol against r²SCAN+rVV10": {"on_each_member's_sign": {"agree": 4, "disagree": 0}, "on_each_pair's_order": {"agree": 6, "disagree": 0}, "mean_difference": 0.62, "mean_absolute_difference_as_percent_of_the_mean_size": 6.6, "mean_absolute_difference_in_changes_between_members_as_percent_of_their_mean_size": 5.5}, "LDA against r²SCAN+rVV10": {"on_each_member's_sign": {"agree": 4, "disagree": 0}, "on_each_pair's_order": {"agree": 6, "disagree": 0}, "mean_difference": 0.325, "mean_absolute_difference_as_percent_of_the_mean_size": 3.5, "mean_absolute_difference_in_changes_between_members_as_percent_of_their_mean_size": 3.5}}}, {"quantity": "the wurtzite phase's e33, in C/m²", "methods_and_checks": ["DFT, for one domain at 0 K, from structures that the learned potential PET-MAD proposed. Each functional has its own relaxations. Against measurements, the constants e of stress-free cells in r²SCAN+rVV10 had errors of −13 to +24% (14 values) in AlN and its alloys."], "members": [{"member": "n = 0 (Al48N48)", "r²SCAN+rVV10": 1.18, "r²SCAN": 1.13, "PBEsol": 1.24, "LDA": 1.3}, {"member": "n = 4 (Al44In4N48)", "r²SCAN+rVV10": 1.12, "r²SCAN": 1.07, "PBEsol": 1.16, "LDA": 1.21}, {"member": "n = 8 (Al40In8N48)", "r²SCAN+rVV10": 1.05, "r²SCAN": 1.01, "PBEsol": 1.08, "LDA": 1.13}, {"member": "n = 16 (Al32In16N48)", "r²SCAN+rVV10": 1.0, "r²SCAN": 0.95, "PBEsol": 0.99, "LDA": 1.05}], "agreement": {"margin": 0.015, "all methods": {"on_each_member's_sign": {"agree": 4, "disagree": 0}, "on_each_pair's_order": {"agree": 6, "disagree": 0}}, "r²SCAN against r²SCAN+rVV10": {"on_each_member's_sign": {"agree": 4, "disagree": 0}, "on_each_pair's_order": {"agree": 6, "disagree": 0}, "mean_difference": -0.0475, "mean_absolute_difference_as_percent_of_the_mean_size": 4.4, "mean_absolute_difference_in_changes_between_members_as_percent_of_their_mean_size": 4.9}, "PBEsol against r²SCAN+rVV10": {"on_each_member's_sign": {"agree": 4, "disagree": 0}, "on_each_pair's_order": {"agree": 6, "disagree": 0}, "mean_difference": 0.03, "mean_absolute_difference_as_percent_of_the_mean_size": 3.2, "mean_absolute_difference_in_changes_between_members_as_percent_of_their_mean_size": 36.1}, "LDA against r²SCAN+rVV10": {"on_each_member's_sign": {"agree": 4, "disagree": 0}, "on_each_pair's_order": {"agree": 6, "disagree": 0}, "mean_difference": 0.085, "mean_absolute_difference_as_percent_of_the_mean_size": 7.8, "mean_absolute_difference_in_changes_between_members_as_percent_of_their_mean_size": 36.1}}}, {"quantity": "the wurtzite phase's d33 with its plane clamped, in pm/V", "methods_and_checks": ["DFT, for one domain at 0 K, from structures that the learned potential PET-MAD proposed. Each functional has its own relaxations. Against measurements, the constants d of stress-free cells in r²SCAN+rVV10 had errors of −22 to +28% (9 values) in AlN and its alloys."], "members": [{"member": "n = 0 (Al48N48)", "r²SCAN+rVV10": 2.65, "r²SCAN": 2.56, "PBEsol": 3.0, "LDA": 3.0}, {"member": "n = 4 (Al44In4N48)", "r²SCAN+rVV10": 2.61, "r²SCAN": 2.51, "PBEsol": 2.9, "LDA": 2.89}, {"member": "n = 8 (Al40In8N48)", "r²SCAN+rVV10": 2.56, "r²SCAN": 2.47, "PBEsol": 2.78, "LDA": 2.78}, {"member": "n = 16 (Al32In16N48)", "r²SCAN+rVV10": 2.64, "r²SCAN": 2.53, "PBEsol": 2.77, "LDA": 2.77}], "agreement": {"margin": 0.05, "all methods": {"on_each_member's_sign": {"agree": 4, "disagree": 0}, "on_each_pair's_order": {"agree": 1, "disagree": 0, "too_close_to_tell": 5}}, "r²SCAN against r²SCAN+rVV10": {"on_each_member's_sign": {"agree": 4, "disagree": 0}, "on_each_pair's_order": {"agree": 2, "disagree": 0, "too_close_to_tell": 4}, "mean_difference": -0.0975, "mean_absolute_difference_as_percent_of_the_mean_size": 3.7, "mean_absolute_difference_in_changes_between_members_as_percent_of_their_mean_size": null}, "PBEsol against r²SCAN+rVV10": {"on_each_member's_sign": {"agree": 4, "disagree": 0}, "on_each_pair's_order": {"agree": 1, "disagree": 0, "too_close_to_tell": 5}, "mean_difference": 0.247, "mean_absolute_difference_as_percent_of_the_mean_size": 9.5, "mean_absolute_difference_in_changes_between_members_as_percent_of_their_mean_size": null}, "LDA against r²SCAN+rVV10": {"on_each_member's_sign": {"agree": 4, "disagree": 0}, "on_each_pair's_order": {"agree": 1, "disagree": 0, "too_close_to_tell": 5}, "mean_difference": 0.245, "mean_absolute_difference_as_percent_of_the_mean_size": 9.4, "mean_absolute_difference_in_changes_between_members_as_percent_of_their_mean_size": null}}}, {"quantity": "the wurtzite phase's thickness coupling kt², in %", "methods_and_checks": ["DFT, for one domain at 0 K, from structures that the learned potential PET-MAD proposed. Each functional has its own relaxations. Against measurements, the coupling of stress-free cells in r²SCAN+rVV10 had errors of −4 to +94% (7 values) in AlN and its alloys."], "members": [{"member": "n = 0 (Al48N48)", "r²SCAN+rVV10": 3.9, "r²SCAN": 3.6, "PBEsol": 4.3, "LDA": 4.6}, {"member": "n = 4 (Al44In4N48)", "r²SCAN+rVV10": 3.5, "r²SCAN": 3.2, "PBEsol": 3.7, "LDA": 4.0}, {"member": "n = 8 (Al40In8N48)", "r²SCAN+rVV10": 3.1, "r²SCAN": 2.9, "PBEsol": 3.3, "LDA": 3.5}, {"member": "n = 16 (Al32In16N48)", "r²SCAN+rVV10": 2.9, "r²SCAN": 2.6, "PBEsol": 2.8, "LDA": 3.1}], "agreement": {"margin": 0.15, "all methods": {"on_each_member's_sign": {"agree": 4, "disagree": 0}, "on_each_pair's_order": {"agree": 6, "disagree": 0}}, "r²SCAN against r²SCAN+rVV10": {"on_each_member's_sign": {"agree": 4, "disagree": 0}, "on_each_pair's_order": {"agree": 6, "disagree": 0}, "mean_difference": -0.275, "mean_absolute_difference_as_percent_of_the_mean_size": 8.2, "mean_absolute_difference_in_changes_between_members_as_percent_of_their_mean_size": 8.8}, "PBEsol against r²SCAN+rVV10": {"on_each_member's_sign": {"agree": 4, "disagree": 0}, "on_each_pair's_order": {"agree": 6, "disagree": 0}, "mean_difference": 0.175, "mean_absolute_difference_as_percent_of_the_mean_size": 6.7, "mean_absolute_difference_in_changes_between_members_as_percent_of_their_mean_size": 44.1}, "LDA against r²SCAN+rVV10": {"on_each_member's_sign": {"agree": 4, "disagree": 0}, "on_each_pair's_order": {"agree": 6, "disagree": 0}, "mean_difference": 0.45, "mean_absolute_difference_as_percent_of_the_mean_size": 13.4, "mean_absolute_difference_in_changes_between_members_as_percent_of_their_mean_size": 47.1}}}, {"quantity": "the wurtzite phase's C33, in GPa", "methods_and_checks": ["DFT, for one domain at 0 K, from structures that the learned potential PET-MAD proposed. Each functional has its own relaxations. Against measurements, the stiffness of stress-free cells in r²SCAN+rVV10 had errors of −16 to +14% (19 values) in AlN and its alloys."], "members": [{"member": "n = 0 (Al48N48)", "r²SCAN+rVV10": 444.0, "r²SCAN": 443.0, "PBEsol": 412.0, "LDA": 432.0}, {"member": "n = 4 (Al44In4N48)", "r²SCAN+rVV10": 427.0, "r²SCAN": 425.0, "PBEsol": 399.0, "LDA": 419.0}, {"member": "n = 8 (Al40In8N48)", "r²SCAN+rVV10": 412.0, "r²SCAN": 409.0, "PBEsol": 387.0, "LDA": 407.0}, {"member": "n = 16 (Al32In16N48)", "r²SCAN+rVV10": 379.0, "r²SCAN": 376.0, "PBEsol": 359.0, "LDA": 379.0}], "agreement": {"margin": 1.5, "all methods": {"on_each_member's_sign": {"agree": 4, "disagree": 0}, "on_each_pair's_order": {"agree": 6, "disagree": 0}}, "r²SCAN against r²SCAN+rVV10": {"on_each_member's_sign": {"agree": 4, "disagree": 0}, "on_each_pair's_order": {"agree": 6, "disagree": 0}, "mean_difference": -2.25, "mean_absolute_difference_as_percent_of_the_mean_size": 0.5, "mean_absolute_difference_in_changes_between_members_as_percent_of_their_mean_size": 3.3}, "PBEsol against r²SCAN+rVV10": {"on_each_member's_sign": {"agree": 4, "disagree": 0}, "on_each_pair's_order": {"agree": 6, "disagree": 0}, "mean_difference": -26.2, "mean_absolute_difference_as_percent_of_the_mean_size": 6.3, "mean_absolute_difference_in_changes_between_members_as_percent_of_their_mean_size": 18.6}, "LDA against r²SCAN+rVV10": {"on_each_member's_sign": {"agree": 4, "disagree": 0}, "on_each_pair's_order": {"agree": 6, "disagree": 0}, "mean_difference": -6.25, "mean_absolute_difference_as_percent_of_the_mean_size": 1.5, "mean_absolute_difference_in_changes_between_members_as_percent_of_their_mean_size": 18.6}}}]}